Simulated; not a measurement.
{"formula": "TlCdRhCl6", "space_group": "P312", "property": "spin–orbit splittings at the band edges", "method": {"name": "r²SCAN with spin–orbit coupling", "program": "dft", "known_error": "In our tests on 11 semiconductors with no atom heavier than tellurium, r²SCAN's split-off energies were typically 5% under the measured ones (in Carrier and Wei, arXiv:cond-mat/0403409), while its gaps are usually too narrow, and its spin splittings have had only one test against measurement (Sakano et al., arXiv:1205.3005)."}, "notes": ["The bands, and so the gap, were made self-consistent with spin–orbit coupling, with no atom moved.", "Coordinates of k are in the reciprocal axes of the conventional cell.", "The remaining notes are on the crystal's structure and ground state.", "In our tests on compounds of Rh, Ir, Pd, Pt or Au with oxygen or a halogen, the gap in r²SCAN+rVV10 was typically 30 to 50% narrower than HSE06's, which may itself be too wide.", "With spin–orbit coupling a gap in r²SCAN+rVV10 is usually too narrow, so it needn't be nearer the real one than the gap without."], "structure": {"cell": {"a": 6.478, "c": 6.821}, "sites": [["Tl", "1a", 0, 0, 0], ["Cd", "1d", "1/3", "2/3", 0.5], ["Rh", "1f", "2/3", "1/3", 0.5], ["Cl", "6l", 0.3799, 0.0326, 0.7016]], "relaxed_in": "r²SCAN+rVV10", "starting_structure": "a calculated one from the Alexandria database"}, "values": {"r²SCAN_gap_without_the_coupling_eV": 1.86, "r²SCAN_gap_with_the_coupling_eV": 1.75, "valence_top_at": "near k = (0.33, 0.33, 0.17)", "conduction_bottom_at": "near k = (0.67, −0.33, 0.42)", "valence_spin_splitting_meV": 130, "conduction_spin_splitting_meV": 67}, "ground_state": {"method": "r²SCAN+rVV10", "program": "dft", "energy_above_hull_meV_per_atom": 44, "magnetic_order": "none"}, "notes_on_the_results": {"notes": ["Without the coupling, neither edge is a threefold level that lies clear of the other bands, so no split-off energy is given.", "Spins at the valence edge: the band's two branches lie 135 meV apart, with their spins along [0 0 1]. The edge is a valley away from the k-points at which time reversal makes them meet, so it has no linear coefficient. Of such points the band comes nearest to the edge at L, 136 meV lower, near which its branches part by 2αk, with α of 0.26 eV Å roughly along [0 1 −2] and next to nothing across it.", "Spins at the conduction edge: the band's two branches lie 67 meV apart, with their spins along [0 0 1]. The edge is a valley away from the k-points at which time reversal makes them meet, so it has no linear coefficient. Of such points the band comes nearest to the edge at Γ, 215 meV higher, near which its branches part by 2αk, with α of 0.30 eV Å along [0 0 1] and 0.16 across it."]}, "run_times": {"this_property": ["r²SCAN single point, 2 runs (9 atoms): 6 s (4×4×4 k-mesh) and 9 s (192 k-points) on 4 vCPUs (AMD EPYC).", "r²SCAN single point with band energies, 3 runs (9 atoms, 4×4×4 k-mesh): from 8 s (bands at 33 k-points) to 14 s (bands at 68 k-points) on 4 vCPUs (AMD EPYC), summing to 35 s.", "r²SCAN+SOC single point with band energies (9 atoms, 4×4×4 k-mesh, with a search for the band edges over many further k-points): 30 s on 16 vCPUs (Intel Xeon).", "Together these used 11 vCPU-minutes."]}}